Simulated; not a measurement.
{"property": "how strain changes a point defect's energies", "host": "C54 TiSi2", "formula": "TiSi2", "defect": "Li on a site of Ti", "symbol": "Li_Ti", "method": "Plane-wave PAW DFT, in a supercell of 96 sites with 4×4×4 k-points, Methfessel–Paxton smearing of 0.2 eV and the defect's own symmetry, at 0 K and without vibrations, dispersion or spin–orbit coupling. It started on that site and was rattled and relaxed, and no other site was searched. PBEsol relaxed the atoms to 0.005 eV/Å without strain, and to 0.01 at each strain of the series. r²SCAN and RPBE each moved the atoms again, without strain. Each method has its own lattice and elastic constants, and its cutoff's middle is 390 eV in PBEsol, 450 eV in r²SCAN and 390 eV in RPBE. Each relaxed cell was searched for lower electronic states of that symmetry. A strained one starts from the unstrained structure and magnetic order, so another form may come lower under strain. Dipoles come from the stress less the perfect supercell's, averaged over the defect's own symmetry.", "known_error": "On about 4×4×4 k-points the main method (PBEsol, or RPBE in Fe, Co and Ni) missed 63 measured volumes of solutes and vacancies in elemental metals by just over 25% of their mean size on average, with every clear sign right, which narrowly fails a mark that was set beforehand. It was worst in iron and for both vacancies that were checked, whose contractions came out about twice the measured ones. No compound was checked. The series' departures from straight lines depend on the k-mesh, and are unsure.", "definitions": "Strain and stress are positive in tension. The conventional cell's a lies along x and its b in the plane of x and y, and tensors are listed as xx, yy, zz, yz, xz and xy. The elastic dipole is minus the formation energy's slope in the strain, with the atoms' chemical potentials fixed. The relaxation volume is that energy's slope in the pressure, where 1 Å³ is 6.24 meV/GPa. It's the crystal's change of volume at a fixed number of sites. An atom's listed neighbours are only its nearest, and may leave out bonds that are over about a tenth longer. Under biaxial strain the crystal is a film on the named plane with a free face, and under uniaxial stress a bar along the named direction with free sides, both by linear elasticity.", "notes": ["In this host the slopes under biaxial strain or uniaxial stress may depend on the k-mesh. In three of eight repeats on a finer k-mesh in non-cubic metals, a single defect's slope under biaxial strain or uniaxial stress moved by 12 to 17%, while its volume held."], "host_crystal": {"space_group": "Fddd", "a_b_c_Å": {"PBEsol": [4.761, 8.179, 8.499], "r²SCAN": [4.779, 8.228, 8.52], "RPBE": [4.836, 8.321, 8.611]}, "volume_per_atom_Å3": {"PBEsol": 13.79, "r²SCAN": 13.96, "RPBE": 14.44}, "bulk_modulus_GPa": {"PBEsol": 151, "r²SCAN": 147, "RPBE": 133}, "elastic_constants_in_PBEsol_GPa": {"C11": 336, "C12": 31, "C13": 87, "C22": 338, "C23": 27, "C33": 428, "C44": 76, "C55": 111, "C66": 124}}, "structure_in_PBEsol": {"point_group_within_0.04_Å": "222", "in_words": "One Li has 4 Si at 2.54 Å and 6 Si at 2.77 to 2.81 Å, and lies on a site of Ti, which in the perfect crystal has 10 neighbours at a mean 2.66 Å.", "nearest_atoms_Å": ["Li 0.00 0.00 0.00", "Si -1.16 0.71 -2.14", "Si 1.16 0.71 2.14", "Si -1.16 -0.71 2.14", "Si 1.16 -0.71 -2.14", "Si -2.41 -1.37 -0.02", "Si -2.41 1.37 0.02", "Si 2.41 -1.37 0.02", "Si 2.41 1.37 -0.02", "Si 0.00 -2.81 0.00", "Si 0.00 2.81 0.00"]}, "Bader_charges_and_volumes_in_PBEsol": "Li +0.83 e and 3.1 Å³; the perfect host's Si -0.54 e and 15.6 Å³; the perfect host's Ti +1.08 e and 10.2 Å³", "elastic_dipole_eV": {"PBEsol": [-2.2, 0.7, 3.8, 0.0, 0.0, 0.0], "r²SCAN": [-2.2, 1.2, 4.2, 0.0, 0.0, 0.0], "RPBE": [-1.9, 0.9, 3.7, 0.0, 0.0, 0.0]}, "relaxation_volume_Å3": {"PBEsol": 0.5, "r²SCAN": 0.9, "RPBE": 0.8}, "slopes_of_the_formation_energy": {"meV_per_%_of_biaxial_strain": {"(0 0 1)": {"PBEsol": 26, "r²SCAN": 20, "RPBE": 20}}, "meV_per_%_of_strain_under_uniaxial_stress": {"[1 0 0]": {"PBEsol": 30, "r²SCAN": 31, "RPBE": 27}}}, "agreement_of_the_methods": "Each of the defect's volumes and slopes has 3 methods. Of the 3 that aren't close to zero, they agree on every sign, and their range is a median 23% of the largest size.", "series_in_PBEsol": {"hydrostatic_pressure": {"volume_change_%": [-1.5, 0.0, 1.5], "pressure_GPa": [2.35, 0.0, -2.19], "defect": {"change_in_formation_energy_meV": [4, 0, -11], "mean_distance_from_Li_to_its_10_nearest_Si_Å": [2.667, 2.685, 2.704]}}, "biaxial_strain_on_(0 0 1)": {"strain_%": [-2.0, -1.0, 0.0, 1.0, 2.0], "stress_GPa": [-7.89, -3.73, 0.0, 3.33, 6.28], "volume_change_per_unit_strain": 1.73, "defect": {"change_in_formation_energy_meV": [-88, -35, 0, 17, 17], "mean_distance_from_Li_to_its_10_nearest_Si_Å": [2.642, 2.664, 2.685, 2.708, 2.731]}}, "uniaxial_stress_along_[1 0 0]": {"strain_%": [-1.0, 0.0, 1.0], "stress_GPa": [-3.27, 0.0, 3.06], "volume_change_per_unit_strain": 0.73, "defect": {"change_in_formation_energy_meV": [-35, 0, 26], "mean_distance_from_Li_to_its_10_nearest_Si_Å": [2.675, 2.685, 2.696]}}}, "run_times": ["PBEsol relaxation, in the DFT code (96 atoms): 12 s on 32 vCPUs (AMD EPYC).", "PBEsol relaxation and search for lower states of the perfect supercell, in the DFT code (96 atoms): 91 s on 32 vCPUs (AMD EPYC).", "PBEsol relaxation and search for lower states, in the DFT code (96 atoms): 151 s on 32 vCPUs (AMD EPYC).", "PBEsol relaxations and searches for lower states under strain of the perfect supercell, in the DFT code, 3 runs (96 atoms): 197 to 378 s each on 32 vCPUs (AMD EPYC).", "PBEsol relaxations and searches for lower states under strain, in the DFT code, 3 runs (96 atoms): 652 to 1,949 s each on 32 vCPUs (AMD EPYC, Intel Xeon).", "r²SCAN relaxation and search for lower states of the perfect supercell, in the DFT code (96 atoms): 160 s on 32 vCPUs (AMD EPYC).", "r²SCAN relaxation and search for lower states, in the DFT code (96 atoms): 516 s on 32 vCPUs (Intel Xeon).", "RPBE relaxation and search for lower states of the perfect supercell, in the DFT code (96 atoms): 89 s on 32 vCPUs (AMD EPYC).", "RPBE relaxation and search for lower states, in the DFT code (96 atoms): 188 s on 32 vCPUs (AMD EPYC)."]}